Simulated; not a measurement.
{"formula": "Sr2GaNbO6", "space_group": "I4/m", "property": "shifts of the vibrations at Γ with pressure", "method": {"name": "harmonic modes at Γ, from force constants by perturbation theory in r²SCAN, in cells with 2% less and more volume, with the shape and atoms relaxed", "program": "The DFT code, with our own scripts for the modes and their slopes", "known_error": "In our tests on 14 insulators without moments, half of 62 measured slopes, all under 10 cm⁻¹ per GPa, were met within 0.4, and nine in ten within 1.1."}, "notes": ["A Grüneisen parameter is −d ln ν/d ln V, and a slope is that times the frequency over the bulk modulus, both at zero pressure and 0 K.", "Under 50 cm⁻¹ neither a Grüneisen parameter nor a slope counts as a value, since a small error in the forces can change them much.", "In our tests, two codes' Grüneisen parameters differed by up to 0.15 for lines above 170 cm⁻¹, and mostly by up to 0.4 for those from 90 to 150, and none under 90 was compared. For a line near 90 cm⁻¹ that pressure softens fast, they were −5.9 and −4.4.", "Polar modes are taken at their transverse frequencies.", "The remaining notes are on the crystal's structure and ground state.", "In a wide-gap oxide of Ti, V, Nb, Ta, Mo or W, the gap in r²SCAN is typically 0 to 15% below the measured edge of absorption, by our tests."], "caution": "Some of these results are doubtful; see the notes after them.", "values": {"highest_mode_slope_cm-1_per_GPa": 6.2, "highest_mode_gruneisen_parameter": 1.31, "least_gruneisen_parameter_of_modes_from_50_cm-1": 0.75, "modes": [{"frequency_cm-1": 21, "symmetry": "Eg", "allowed_in": "Raman", "gruneisen_parameter": null, "slope_cm-1_per_GPa": null, "kinetic_energy_and_motion": "O 98%"}, {"frequency_cm-1": 137, "symmetry": "Eg", "allowed_in": "Raman", "gruneisen_parameter": 2.7, "slope_cm-1_per_GPa": 2.1, "kinetic_energy_and_motion": "Sr 98%"}, {"frequency_cm-1": 139, "symmetry": "Ag", "allowed_in": "Raman", "gruneisen_parameter": 4.1, "slope_cm-1_per_GPa": 3.2, "kinetic_energy_and_motion": "O 100%"}, {"frequency_cm-1": 139, "symmetry": "Eu", "allowed_in": "infrared", "gruneisen_parameter": 3.7, "slope_cm-1_per_GPa": 2.9, "kinetic_energy_and_motion": "Sr 58%, O 26%"}, {"frequency_cm-1": 142, "symmetry": "Bg", "allowed_in": "Raman", "gruneisen_parameter": 2.9, "slope_cm-1_per_GPa": 2.4, "kinetic_energy_and_motion": "Sr 100%"}, {"frequency_cm-1": 155, "symmetry": "Au", "allowed_in": "infrared", "gruneisen_parameter": 3.8, "slope_cm-1_per_GPa": 3.4, "kinetic_energy_and_motion": "Sr 59%, O 21%"}, {"frequency_cm-1": 238, "symmetry": "Eu", "allowed_in": "infrared", "gruneisen_parameter": 2.31, "slope_cm-1_per_GPa": 3.1, "kinetic_energy_and_motion": "O 49%, Ga 45%"}, {"frequency_cm-1": 243, "symmetry": "Au", "allowed_in": "infrared", "gruneisen_parameter": 2.77, "slope_cm-1_per_GPa": 3.8, "kinetic_energy_and_motion": "Ga 50%, O 47%"}, {"frequency_cm-1": 266, "symmetry": "Eu", "allowed_in": "infrared", "gruneisen_parameter": 1.23, "slope_cm-1_per_GPa": 1.9, "kinetic_energy_and_motion": "O 94%"}, {"frequency_cm-1": 275, "symmetry": "Bu", "allowed_in": "neither Raman nor infrared", "gruneisen_parameter": 1.24, "slope_cm-1_per_GPa": 1.9, "kinetic_energy_and_motion": "O 100%"}, {"frequency_cm-1": 328, "symmetry": "Au", "allowed_in": "infrared", "gruneisen_parameter": 0.81, "slope_cm-1_per_GPa": 1.5, "kinetic_energy_and_motion": "Nb 62%, Ga 25%"}, {"frequency_cm-1": 331, "symmetry": "Eu", "allowed_in": "infrared", "gruneisen_parameter": 0.99, "slope_cm-1_per_GPa": 1.9, "kinetic_energy_and_motion": "Nb 60%, Ga 27%"}, {"frequency_cm-1": 435, "symmetry": "Bg", "allowed_in": "Raman", "gruneisen_parameter": 0.77, "slope_cm-1_per_GPa": 1.9, "kinetic_energy_and_motion": "O 100%"}, {"frequency_cm-1": 435, "symmetry": "Eg", "allowed_in": "Raman", "gruneisen_parameter": 0.75, "slope_cm-1_per_GPa": 1.8, "kinetic_energy_and_motion": "O 100%"}, {"frequency_cm-1": 533, "symmetry": "Ag", "allowed_in": "Raman", "gruneisen_parameter": 2.5, "slope_cm-1_per_GPa": 7.6, "kinetic_energy_and_motion": "O 100%; stretches Nb–O and Ga–O"}, {"frequency_cm-1": 534, "symmetry": "Bg", "allowed_in": "Raman", "gruneisen_parameter": 2.54, "slope_cm-1_per_GPa": 7.7, "kinetic_energy_and_motion": "O 100%; stretches Nb–O and Ga–O"}, {"frequency_cm-1": 604, "symmetry": "Eu", "allowed_in": "infrared", "gruneisen_parameter": 1.94, "slope_cm-1_per_GPa": 6.6, "kinetic_energy_and_motion": "O 97%; stretches Nb–O and Ga–O"}, {"frequency_cm-1": 606, "symmetry": "Au", "allowed_in": "infrared", "gruneisen_parameter": 1.89, "slope_cm-1_per_GPa": 6.5, "kinetic_energy_and_motion": "O 97%; stretches Nb–O and Ga–O"}, {"frequency_cm-1": 834, "symmetry": "Ag", "allowed_in": "Raman", "gruneisen_parameter": 1.31, "slope_cm-1_per_GPa": 6.2, "kinetic_energy_and_motion": "O 100%; stretches Nb–O and Ga–O"}], "bulk_modulus_GPa": 177, "percent_change_of_axes_for_1_percent_of_volume": {"a": 0.35, "c": 0.29}}, "structure": {"cell": {"a": 5.562, "c": 7.929}, "sites": [["Sr", "4d", 0, 0.5, 0.25], ["Ga", "2a", 0, 0, 0], ["Nb", "2b", 0, 0, 0.5], ["O", "4e", 0, 0, 0.2501], ["O", "8h", 0.2218, 0.2779, 0]], "relaxed_in": "r²SCAN", "starting_structure": "a calculated one from the Materials Cloud three-dimensional crystals database, as copied in the data set Massive Atomic Diversity"}, "ground_state": {"method": "r²SCAN", "program": "dft", "energy_above_hull_meV_per_atom": 0, "magnetic_order": "none"}, "notes_on_the_results": {"notes": ["In its harmonic spectrum, by frozen waves, a mode at Γ or on the zone's boundary is too soft, beside the calculation's noise, to be sure of its frequency or that it's real."]}, "run_times": {"this_property": ["r²SCAN relaxation in a fixed cell, 5 runs (10 atoms, 300 k-points): from 6 s (2 steps) to 8 s (4 steps) on 16 vCPUs (AMD EPYC), summing to 35 s.", "r²SCAN DFPT Γ-point phonons with their ground state, 3 runs (10 atoms, 4×4×4 k-mesh): 10 to 25 s each on 16 vCPUs, summing to 48 s.", "Together these used 22 vCPU-minutes."]}}